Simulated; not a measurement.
{"formula": "CaTi2O2(PO4)2", "space_group": "Fdd2", "property": "relaxed structure and formation energy", "method": {"name": "r²SCAN", "program": "dft", "known_error": "On oxides and halides in our tests, it missed measured formation enthalpies by 0.07 eV per atom and volumes by 1% on average. Its competing phases and elements may have used any of our builds. Put on one zero, their energies agreed within 0.13 meV per atom in nine of ten, but about one magnetic run in fifty ended in another state."}, "notes": ["A learned potential took the relaxation's first steps, and DFT finished it. No distortion of lower symmetry was looked for, except any that an order of spins or orbitals brings, so the crystal may be unstable against one.", "The hull is built from a list of measured and predicted phases of these elements, in the same method. Most of those were relaxed by a learned potential and then loosely by DFT, which in a few left the potential's cell as it was.", "In our tests the cohesive energies of 22 transition metals missed by 0.4 eV per atom on average, and a compound carries its elements' errors in proportion.", "A label such as O1 counts that element's sites, in the structure's order.", "The formation energy is relative to fcc Ca, ω-Ti (lower in r²SCAN than its usual form), black P (measured enthalpies usually start from red P or else from white P, which lies higher) and O₂ molecules.", "Our list of phases has no other structure of this formula, so none was compared.", "The relaxed crystal is itself among the listed phases, one from the Materials Project.", "In a wide-gap oxide of Ti, V, Nb, Ta, Mo or W, the gap in r²SCAN is typically 0 to 15% below the measured edge of absorption, by our tests."], "values": {"formation_energy_eV_per_atom": -2.964, "energy_above_hull_meV_per_atom": 44, "cohesive_energy_eV_per_atom": 6.07, "band_gap_eV": 3.06, "gap_is_direct": true, "least_direct_gap_eV": 3.06, "density_g_per_cm3": 3.48, "volume_Å3_per_atom": 11.37, "magnetic_order": "none", "dimensions_of_bonding": 3, "is_polar": true, "nearest_neighbours_Å": {"P–O": 1.53, "Ti–O": 1.7, "Ca–O": 2.38}, "neighbours": {"Ca": "8 O (4 at 2.38 to 2.40 and 4 at 2.72 to 2.73 Å)", "Ti": "6 O (1 at 1.70 and 5 at 2.00 to 2.09 Å) [TiO₆ octahedron, uneven bonds, angles 82 to 99°]", "P": "4 O (1 at 1.53 and 3 at 1.54 Å)", "O1": "2 Ti at 1.70 and 2.00 Å (137° apart)", "O2 and O3": "1 P at 1.53 to 1.54 Å, 1 Ti at 2.03 to 2.04 Å (P–O–Ti 137 to 143°) and 1 Ca at 2.72 to 2.73 Å", "O4 and O5": "1 P at 1.54 Å, 1 Ti at 2.07 to 2.09 Å (P–O–Ti 122 to 124°) and 1 Ca at 2.38 to 2.40 Å"}, "shortest_distances_of_other_pairs_Å": {"Ti–Ti": 3.45, "Ca–Ti": 3.67}, "lowest_mixture_of_other_formulas": [{"formula": "CaTi4(PO4)6", "space_group": "R-3", "share_of_atoms": 0.467, "formation_energy_eV_per_atom": -2.848, "structure_is_from": "the Materials Project"}, {"formula": "Ca2P2O7", "space_group": "P4_1", "share_of_atoms": 0.293, "formation_energy_eV_per_atom": -3.003}, {"formula": "TiO2", "space_group": "I4_1/amd", "share_of_atoms": 0.24, "formation_energy_eV_per_atom": -3.326, "structure_is_from": "the Materials Project"}], "energy_above_that_mixture_meV_per_atom": 44}, "structure": {"cell": {"a": 11.732, "b": 16.102, "c": 7.223}, "sites": [["Ca", "8a", 0, 0, 0], ["Ti", "16b", 0.1152, 0.1201, 0.6108], ["P", "16b", 0.0002, 0.2081, 0.9953], ["O", "16b", 0.0001, 0.4171, 0.9955], ["O", "16b", 0.0117, 0.15, 0.828], ["O", "16b", 0.0141, 0.3482, 0.6659], ["O", "16b", 0.1045, 0.2347, 0.4766], ["O", "16b", 0.1071, 0.2631, 0.0139]], "relaxed_in": "r²SCAN", "before_relaxation": {"source": "a calculated one from the Materials Project", "space_group": "Fdd2", "cell": {"a": 11.91, "b": 16.313, "c": 7.279}, "sites": [["Ca", "8a", 0, 0, 0], ["Ti", "16b", 0.1158, 0.1203, 0.6113], ["P", "16b", 0.0001, 0.2084, 0.9955], ["O", "16b", 0, 0.4157, 0.9965], ["O", "16b", 0.0135, 0.15, 0.8299], ["O", "16b", 0.016, 0.3475, 0.6658], ["O", "16b", 0.1041, 0.2348, 0.475], ["O", "16b", 0.1066, 0.263, 0.0152]]}}, "notes_on_the_results": {"notes": ["Through its 8 O, Ca shares edges with 4 Ti and 2 P, and corners with 4 P. Through its 6 O, Ti shares edges with 2 Ca, and corners with 2 Ti (Ti–O–Ti 137°) and 4 P. Through its 4 O, P shares an edge with 1 Ca, and corners with 2 Ca and 4 Ti.", "The TiO₂ in the mixture lies 14 meV per atom below its usual form, which is in space group P4_2/mnm (COD 9001681).", "No moments survive from a start with parallel spins.", "The band gap is direct, at Γ."]}, "run_times": {"relaxation_and_ground_state": ["The learned potential PET-MAD, first guess at the structure, which DFT may not use (30 atoms): 13 s on 4 vCPUs (AMD EPYC).", "r²SCAN single point (30 atoms, 32 k-points, spin-polarised): 42 s on 4 vCPUs (AMD EPYC).", "r²SCAN single point (30 atoms, 135 k-points): 19 s on 16 vCPUs (AMD EPYC).", "r²SCAN relaxation (30 atoms, 32 k-points, 6 steps): 16 s on 16 vCPUs (AMD EPYC).", "r²SCAN single point with band energies (30 atoms, 32 k-points, bands at 64 k-points): 21 s on 16 vCPUs (AMD EPYC).", "r²SCAN single point with band energies (30 atoms, 32 k-points, bands at 4 k-points): 26 s on 4 vCPUs (AMD EPYC).", "Together these used 20 vCPU-minutes."]}}